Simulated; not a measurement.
{"material": "Ni₃Sn₄ on SiGe(001)", "family": "metallic compounds on silicon and germanium", "design": {"semiconductor": "SiGe", "face": "(001)", "contact": "Ni3Sn4"}, "name": "Ni₃Sn₄ on SiGe(001)", "semiconductor": "SiGe", "semiconductor_face": "(001)", "contact": "Ni3Sn4", "contact_structure": "relaxed from COD 2106093", "contact_space_group": "C2/m", "spin": "none, so any magnetic order is left out", "terminating_element": null, "segregated_element": null, "method": "Periodic cells of alternating semiconductor and contact, each with two interfaces and its own orientation of the contact, which takes the strain. The learned potential PET-MAD chose each cell's endings and arrangement. Our DFT code then relaxed all but the semiconductor's middle in r²SCAN (PAW, 480 eV). A barrier joins r²SCAN's Fermi level to the bulk's HSE06 band edges through the electrostatic potential in that middle, with spin–orbit coupling in the valence edge. It and the interface energy are means of the cell's two interfaces. The interface energy is against the bulk semiconductor and the strained contact, whose strain energy is the learned potential's, at the chemical potentials given, which are in the middle of any range that is left free, and against the pure element for any added atoms. That with no reservoir has each cell at the potentials that favour it least, of those that the two crystals allow. A relaxation has settled once its forces are under 0.12 eV/Å and the next step promises under 0.03 eV, or once they are under 0.35 eV/Å and two steps have gained under 0.03 eV.", "check_against_measurements": {"summary": "This method failed its comparison with measurements on such contacts. Against published barriers of 12 compound contacts on Si and Ge, half of them sputtered nitrides and most with one reading, it was 0.30 eV off (root mean square). The difference between two contacts was 0.36 eV off, which is worse than the 0.26 eV of predicting none, and had the right sign in only 7 of 18 pairs that differ by 0.2 eV or more. Three of the nitrides, including the worst miss, had an amorphous layer at the interface, which the calculation lacks, but it fails without them too. SiGe and interface energies are unchecked. So these values are this method's, and aren't known to be a real contact's.", "properties": {}}, "notes": ["every interface is clean and at 0 K; the search lets the outer 3 to 4 Å of each crystal mix, which for a reactive metal can take up most or all of the contact, as that may be only 11 Å thick", "the search is short and can miss the lowest arrangement, and the barriers have no image lowering or band bending", "the k-mesh is shifted to leave out the zone's centre, so states at a band's very edge aren't sampled; a negative barrier means that the Fermi level lies in the band, and its size is rough", "VASP supplied the band edges' small steps from the k-mesh to the true extrema, and the spin–orbit shift", "SiGe is an ordered crystal, which stands for the alloy with equal parts"], "electron_barrier_eV": 0.75, "hole_barrier_eV": 0.29, "hse06_band_gap_eV": 1.03, "interface_energy_J_per_m2": 0.73, "interface_energy_with_no_reservoir_J_per_m2": 0.83, "values_are": "means over the cells", "cells_without_a_result": 0, "barrier_standard_error_eV": 0.08, "barrier_standard_error_is": "from the 0.14 eV by which such a contact's cells usually scatter", "chemical_potentials_against_the_elements_eV": {"Si": 0.01, "Ge": 0.01, "Ni": -0.29, "Sn": -0.21}, "cells": [{"contact_face": "(10-1)", "contact_strains_percent": [-1.5, -3.3], "area_angstrom2": 92.2, "formula": "Ge48Ni31Si46Sn34", "electron_barrier_eV": 0.65, "hole_barrier_eV": 0.38, "interface_energy_J_per_m2": 0.69, "depth_of_the_deepest_atom_whose_bonding_differs_from_the_bulks_angstrom": 4.1, "k_mesh": [4, 2, 1], "largest_force_eV_per_angstrom": 0.063, "relaxation_settled": true, "thickest_mixed_layer_angstrom": 0.9, "contact_atoms": 65, "contact_atoms_over_3.6_angstrom_from_the_semiconductors": 32, "structure_from_the_learned_potential": {"lattice_angstrom": [[7.841, 0.0, 0.0], [0.0, 11.762, 0.0], [1.962, 2.896, 33.311]], "species": ["Ni", "Ni", "Sn", "Sn", "Sn", "Sn", "Sn", "Sn", "Sn", "Sn", "Ni", "Ni", "Ni", "Ni", "Ni", "Sn", "Sn", "Ni", "Ge", "Ge", "Ge", "Ge", "Ge", "Ge", "Ni", "Ni", "Si", "Si", "Si", "Si", "Si", "Si", "Ge", "Ge", "Ge", "Ge", "Ge", "Ge", "Si", "Si", "Si", "Si", "Si", "Si", "Ge", "Ge", "Ge", "Ge", "Ge", "Ge", "Si", "Si", "Si", "Si", "Si", "Si", "Ge", "Ge", "Ge", "Ge", "Ge", "Ge", "Si", "Si", "Si", "Si", "Si", "Si", "Ge", "Ge", "Ge", "Ge", "Ge", "Ge", "Si", "Si", "Si", "Si", "Si", "Si", "Ge", "Ge", "Ge", "Ge", "Ge", "Ge", "Si", "Si", "Si", "Si", "Si", "Si", "Ge", "Ge", "Ge", "Ge", "Ge", "Ge", "Si", "Si", "Si", "Si", "Si", "Si", "Ge", "Ge", "Ge", "Ge", "Ge", "Ge", "Si", "Si", "Si", "Si", "Ni", "Sn", "Ni", "Ni", "Ni", "Ni", "Sn", "Sn", "Sn", "Sn", "Sn", "Ni", "Sn", "Sn", "Ni", "Ni", "Ni", "Ni", "Ni", "Sn", "Sn", "Sn", "Sn", "Sn", "Sn", "Sn", "Sn", "Ni", "Ni", "Ni", "Ni", "Ni", "Ni", "Sn", "Sn", "Sn", "Sn", "Sn", "Sn", "Sn", "Sn", "Ni", "Ni", "Ni", "Ni"], "cartesian_positions_angstrom": [[5.885, 0.28, -13.946], [1.956, 0.268, -13.941], [0.004, 5.621, -13.923], [3.92, 5.623, -13.906], [3.92, 10.397, -13.242], [0.003, 10.388, -13.237], [5.882, 2.929, -13.236], [1.961, 2.931, -13.23], [5.868, 7.678, -12.767], [1.975, 7.681, -12.777], [3.923, 1.324, -12.545], [0.002, 1.327, -12.529], [3.922, 4.084, -11.924], [7.841, 4.067, -11.893], [0.005, 6.639, -11.469], [5.883, 0.193, -11.295], [1.966, 0.193, -11.293], [3.921, 6.642, -11.348], [1.923, 5.192, -11.027], [5.92, 5.192, -11.026], [7.842, 9.051, -10.718], [3.919, 9.094, -10.708], [3.919, 2.359, -10.375], [7.84, 2.348, -10.35], [5.909, 7.702, -10.121], [1.938, 7.705, -10.124], [1.955, 9.9, -9.354], [5.88, 9.899, -9.356], [5.871, 2.026, -8.966], [1.968, 2.027, -8.965], [2.731, 5.909, -8.85], [5.114, 5.907, -8.848], [1.968, 7.936, -7.679], [5.876, 7.935, -7.677], [1.961, 11.736, -7.678], [5.878, 11.735, -7.679], [1.996, 3.972, -7.566], [5.848, 3.971, -7.566], [3.92, -0.021, -6.265], [3.922, 3.905, -6.172], [3.922, 7.882, -6.278], [-0.001, -0.019, -6.267], [0.001, 3.956, -6.244], [0.001, 7.832, -6.298], [3.921, 1.96, -4.852], [3.921, 5.881, -4.852], [3.921, 9.802, -4.852], [0.0, 1.96, -4.852], [0.0, 5.881, -4.852], [0.0, 9.802, -4.852], [5.881, 9.802, -3.465], [5.881, 1.96, -3.465], [5.881, 5.881, -3.465], [1.96, 9.802, -3.465], [1.96, 1.96, -3.465], [1.96, 5.881, -3.465], [5.881, 0.0, -2.079], [5.881, 3.921, -2.079], [5.881, 7.841, -2.079], [1.96, 0.0, -2.079], [1.96, 3.921, -2.079], [1.96, 7.841, -2.079], [0.0, 7.841, -0.693], [0.0, 0.0, -0.693], [0.0, 3.921, -0.693], [3.921, 7.841, -0.693], [3.921, 0.0, -0.693], [3.921, 3.921, -0.693], [0.0, 9.802, 0.693], [0.0, 1.96, 0.693], [0.0, 5.881, 0.693], [3.921, 9.802, 0.693], [3.921, 1.96, 0.693], [3.921, 5.881, 0.693], [1.96, 5.881, 2.079], [1.96, 9.802, 2.079], [1.96, 1.96, 2.079], [5.881, 5.881, 2.079], [5.881, 9.802, 2.079], [5.881, 1.96, 2.079], [1.96, 7.841, 3.465], [1.96, 0.0, 3.465], [1.96, 3.921, 3.465], [5.881, 7.841, 3.465], [5.881, 0.0, 3.465], [5.881, 3.921, 3.465], [3.921, 3.921, 4.852], [3.921, 7.841, 4.852], [3.921, 0.0, 4.852], [7.841, 3.921, 4.852], [7.841, 7.841, 4.852], [7.841, 0.0, 4.852], [3.922, 5.894, 6.211], [3.924, 9.806, 6.281], [3.92, 1.947, 6.229], [7.843, 5.898, 6.211], [7.843, 9.808, 6.248], [7.841, 1.915, 6.292], [5.882, 5.914, 7.589], [1.961, 5.914, 7.589], [2.006, 1.831, 7.674], [5.834, 1.832, 7.674], [5.912, 9.84, 7.678], [1.934, 9.839, 7.675], [5.892, 3.904, 8.833], [1.951, 3.903, 8.832], [5.858, 7.84, 9.019], [1.981, 7.841, 9.018], [5.706, 11.687, 9.232], [2.131, 11.685, 9.232], [3.92, 3.762, 10.321], [7.841, 3.564, 10.379], [3.92, 8.562, 10.439], [7.838, 8.145, 10.471], [3.919, 10.898, 10.624], [7.836, 0.836, 10.818], [5.921, 4.734, 11.029], [1.919, 4.731, 11.03], [1.983, 7.54, 11.453], [5.856, 7.54, 11.455], [3.924, 1.452, 11.589], [3.919, 5.933, 12.104], [1.946, 10.24, 12.126], [5.893, 10.24, 12.128], [7.842, 5.922, 12.18], [0.001, 8.661, 12.707], [6.007, 3.086, 12.893], [1.835, 3.087, 12.895], [3.919, 8.605, 12.794], [7.841, 11.461, 13.234], [3.919, 11.344, 13.384], [3.92, 2.172, 14.216], [7.842, 2.175, 14.355], [1.952, 7.584, 14.19], [5.893, 7.583, 14.185], [5.89, 0.562, 14.735], [1.951, 0.561, 14.739], [7.841, 4.823, 14.917], [3.921, 4.807, 14.814], [3.92, 9.662, 15.255], [7.843, 9.702, 15.207], [5.863, 3.254, 15.567], [1.979, 3.254, 15.567], [5.87, 5.935, 16.098], [1.971, 5.934, 16.096], [5.896, 8.643, 16.626], [1.948, 8.648, 16.644], [0.002, 2.178, 16.927], [3.922, 2.167, 16.886], [3.921, 7.017, 17.322], [7.843, 7.016, 17.326], [5.889, 11.207, 17.442], [1.954, 11.206, 17.453], [1.973, 4.262, 18.007], [5.87, 4.261, 18.007], [3.932, 9.58, 18.046], [7.834, 9.581, 18.066], [3.927, 0.504, 18.738], [7.837, 0.502, 18.755]]}, "structure_relaxed_in_r2scan": {"lattice_angstrom": [[7.841, 0.0, 0.0], [0.0, 11.762, 0.0], [1.957, 2.874, 33.374]], "species": ["Ni", "Ni", "Sn", "Sn", "Sn", "Sn", "Sn", "Sn", "Sn", "Sn", "Ni", "Ni", "Ni", "Ni", "Ni", "Sn", "Sn", "Ni", "Ge", "Ge", "Ge", "Ge", "Ge", "Ge", "Ni", "Ni", "Si", "Si", "Si", "Si", "Si", "Si", "Ge", "Ge", "Ge", "Ge", "Ge", "Ge", "Si", "Si", "Si", "Si", "Si", "Si", "Ge", "Ge", "Ge", "Ge", "Ge", "Ge", "Si", "Si", "Si", "Si", "Si", "Si", "Ge", "Ge", "Ge", "Ge", "Ge", "Ge", "Si", "Si", "Si", "Si", "Si", "Si", "Ge", "Ge", "Ge", "Ge", "Ge", "Ge", "Si", "Si", "Si", "Si", "Si", "Si", "Ge", "Ge", "Ge", "Ge", "Ge", "Ge", "Si", "Si", "Si", "Si", "Si", "Si", "Ge", "Ge", "Ge", "Ge", "Ge", "Ge", "Si", "Si", "Si", "Si", "Si", "Si", "Ge", "Ge", "Ge", "Ge", "Ge", "Ge", "Si", "Si", "Si", "Si", "Ni", "Sn", "Ni", "Ni", "Ni", "Ni", "Sn", "Sn", "Sn", "Sn", "Sn", "Ni", "Sn", "Sn", "Ni", "Ni", "Ni", "Ni", "Ni", "Sn", "Sn", "Sn", "Sn", "Sn", "Sn", "Sn", "Sn", "Ni", "Ni", "Ni", "Ni", "Ni", "Ni", "Sn", "Sn", "Sn", "Sn", "Sn", "Sn", "Sn", "Sn", "Ni", "Ni", "Ni", "Ni"], "cartesian_positions_angstrom": [[5.889, 0.266, -13.961], [1.955, 0.253, -13.963], [0.002, 5.662, -13.973], [3.919, 5.661, -13.958], [3.918, 10.39, -13.208], [0.004, 10.381, -13.195], [5.883, 2.934, -13.275], [1.959, 2.934, -13.27], [5.874, 7.677, -12.807], [1.968, 7.682, -12.818], [3.92, 1.366, -12.597], [0.003, 1.378, -12.571], [3.92, 4.09, -11.973], [7.842, 4.081, -11.922], [0.003, 6.623, -11.505], [5.874, 0.19, -11.312], [1.97, 0.187, -11.31], [3.918, 6.651, -11.417], [1.933, 5.225, -11.025], [5.908, 5.224, -11.026], [7.845, 9.048, -10.682], [3.916, 9.071, -10.705], [3.92, 2.372, -10.403], [7.842, 2.358, -10.369], [5.878, 7.713, -10.12], [1.964, 7.707, -10.118], [1.948, 9.888, -9.306], [5.89, 9.891, -9.314], [5.869, 2.024, -8.97], [1.972, 2.023, -8.97], [2.73, 5.904, -8.83], [5.116, 5.903, -8.83], [1.97, 7.933, -7.654], [5.872, 7.93, -7.656], [1.959, 11.728, -7.673], [5.882, 11.728, -7.675], [1.988, 3.968, -7.562], [5.854, 3.968, -7.56], [3.92, -0.02, -6.261], [3.92, 3.906, -6.17], [3.921, 7.873, -6.259], [-0.0, -0.019, -6.26], [0.001, 3.953, -6.229], [0.0, 7.825, -6.28], [3.921, 1.96, -4.852], [3.921, 5.881, -4.852], [3.921, 9.802, -4.852], [0.0, 1.96, -4.852], [0.0, 5.881, -4.852], [0.0, 9.802, -4.852], [5.881, 9.802, -3.465], [5.881, 1.96, -3.465], [5.881, 5.881, -3.465], [1.96, 9.802, -3.465], [1.96, 1.96, -3.465], [1.96, 5.881, -3.465], [5.881, 0.0, -2.079], [5.881, 3.921, -2.079], [5.881, 7.841, -2.079], [1.96, 0.0, -2.079], [1.96, 3.921, -2.079], [1.96, 7.841, -2.079], [0.0, 7.841, -0.693], [0.0, 0.0, -0.693], [0.0, 3.921, -0.693], [3.921, 7.841, -0.693], [3.921, 0.0, -0.693], [3.921, 3.921, -0.693], [0.0, 9.802, 0.693], [0.0, 1.96, 0.693], [0.0, 5.881, 0.693], [3.921, 9.802, 0.693], [3.921, 1.96, 0.693], [3.921, 5.881, 0.693], [1.96, 5.881, 2.079], [1.96, 9.802, 2.079], [1.96, 1.96, 2.079], [5.881, 5.881, 2.079], [5.881, 9.802, 2.079], [5.881, 1.96, 2.079], [1.96, 7.841, 3.465], [1.96, 0.0, 3.465], [1.96, 3.921, 3.465], [5.881, 7.841, 3.465], [5.881, 0.0, 3.465], [5.881, 3.921, 3.465], [3.921, 3.921, 4.852], [3.921, 7.841, 4.852], [3.921, 0.0, 4.852], [7.841, 3.921, 4.852], [7.841, 7.841, 4.852], [7.841, 0.0, 4.852], [3.92, 5.892, 6.204], [3.92, 9.805, 6.282], [3.92, 1.955, 6.223], [7.84, 5.899, 6.208], [7.84, 9.801, 6.238], [7.84, 1.915, 6.298], [5.878, 5.918, 7.577], [1.961, 5.915, 7.578], [2.015, 1.824, 7.67], [5.824, 1.826, 7.671], [5.916, 9.844, 7.665], [1.923, 9.842, 7.664], [5.896, 3.91, 8.834], [1.94, 3.907, 8.835], [5.838, 7.845, 9.006], [1.999, 7.842, 9.006], [5.699, 11.678, 9.215], [2.138, 11.676, 9.215], [3.919, 3.759, 10.313], [7.839, 3.511, 10.407], [3.919, 8.618, 10.421], [7.839, 8.118, 10.471], [3.92, 10.931, 10.616], [7.839, 0.786, 10.73], [5.928, 4.706, 11.033], [1.908, 4.709, 11.033], [1.996, 7.571, 11.428], [5.842, 7.571, 11.432], [3.919, 1.469, 11.603], [3.919, 5.946, 12.062], [1.962, 10.278, 12.117], [5.873, 10.276, 12.122], [7.838, 5.941, 12.153], [-0.0, 8.736, 12.704], [6.028, 3.06, 12.915], [1.809, 3.058, 12.914], [3.917, 8.617, 12.811], [7.84, 11.486, 13.23], [3.916, 11.356, 13.411], [3.919, 2.167, 14.258], [7.838, 2.165, 14.405], [1.937, 7.582, 14.193], [5.899, 7.582, 14.192], [5.89, 0.572, 14.763], [1.946, 0.573, 14.774], [7.838, 4.847, 14.886], [3.92, 4.812, 14.765], [3.92, 9.631, 15.279], [7.836, 9.685, 15.23], [5.868, 3.309, 15.585], [1.969, 3.31, 15.582], [5.865, 5.935, 16.125], [1.972, 5.932, 16.116], [5.892, 8.583, 16.666], [1.942, 8.594, 16.681], [-0.001, 2.203, 16.954], [3.918, 2.196, 16.903], [3.912, 7.005, 17.358], [7.845, 7.001, 17.369], [5.888, 11.224, 17.421], [1.95, 11.223, 17.428], [1.97, 4.243, 18.04], [5.868, 4.245, 18.044], [3.926, 9.623, 18.016], [7.831, 9.619, 18.038], [3.92, 0.51, 18.755], [7.838, 0.507, 18.785]]}}, {"contact_face": "(001)", "contact_strains_percent": [1.9, 1.8], "area_angstrom2": 76.9, "formula": "Ge44Ni24Si40Sn30", "electron_barrier_eV": 0.83, "hole_barrier_eV": 0.2, "interface_energy_J_per_m2": 0.77, "k_mesh": [4, 4, 1], "largest_force_eV_per_angstrom": 0.066, "relaxation_settled": true, "thickest_mixed_layer_angstrom": 0.0, "contact_atoms": 54, "contact_atoms_over_3.6_angstrom_from_the_semiconductors": 33, "structure_from_the_learned_potential": {"lattice_angstrom": [[3.921, 7.841, 0.0], [-7.841, 3.921, 0.0], [0.227, 4.556, 36.331]], "species": ["Sn", "Sn", "Sn", "Sn", "Sn", "Sn", "Ni", "Ni", "Ni", "Sn", "Sn", "Sn", "Ni", "Ni", "Sn", "Sn", "Sn", "Ni", "Ge", "Ge", "Ge", "Ge", "Ge", "Si", "Si", "Si", "Si", "Si", "Ge", "Ge", "Ge", "Ge", "Ge", "Si", "Si", "Si", "Si", "Si", "Ge", "Ge", "Ge", "Ge", "Ge", "Si", "Si", "Si", "Si", "Si", "Ge", "Ge", "Ge", "Ge", "Ge", "Si", "Si", "Si", "Si", "Si", "Ge", "Ge", "Ge", "Ge", "Ge", "Si", "Si", "Si", "Si", "Si", "Ge", "Ge", "Ge", "Ge", "Ge", "Si", "Si", "Si", "Si", "Si", "Ge", "Ge", "Ge", "Ge", "Ge", "Si", "Si", "Si", "Si", "Si", "Ge", "Ge", "Ge", "Ge", "Ge", "Si", "Si", "Si", "Si", "Si", "Ge", "Ge", "Ge", "Ge", "Ni", "Ni", "Ni", "Ni", "Sn", "Sn", "Sn", "Sn", "Sn", "Ni", "Sn", "Ni", "Ni", "Ni", "Ni", "Sn", "Sn", "Sn", "Sn", "Sn", "Sn", "Ni", "Ni", "Ni", "Sn", "Sn", "Sn", "Sn", "Sn", "Sn", "Ni", "Ni", "Ni", "Ni", "Ni", "Ni"], "cartesian_positions_angstrom": [[-0.532, 8.027, -15.508], [-0.565, 1.473, -15.482], [-4.471, 6.683, -15.474], [-3.451, 10.085, -15.022], [0.512, 4.884, -15.001], [-3.482, 3.576, -14.856], [-2.659, 7.831, -13.975], [1.248, 2.613, -13.961], [1.244, 9.164, -13.895], [-1.905, 5.578, -13.056], [-5.965, 4.22, -13.03], [1.987, 6.875, -13.023], [-3.443, 9.824, -12.533], [0.531, 4.699, -12.495], [-0.884, 8.904, -12.407], [-0.882, 2.525, -12.406], [-4.798, 7.609, -12.348], [-3.496, 3.627, -12.203], [-3.927, 5.471, -10.639], [0.104, 5.739, -10.532], [-3.88, 10.462, -10.366], [-3.89, 2.39, -10.242], [-0.06, 1.259, -10.207], [-1.943, 5.865, -9.218], [-5.846, 5.767, -9.098], [1.993, 5.967, -9.064], [-1.972, 9.948, -8.967], [-1.961, 1.886, -8.905], [-5.848, 7.825, -7.764], [-1.985, 7.838, -7.755], [-1.906, 3.96, -7.673], [1.88, 7.799, -7.523], [-5.858, 3.971, -7.508], [-0.092, 7.831, -6.23], [-3.86, 3.933, -6.225], [-3.921, 7.834, -6.298], [-0.024, 0.006, -6.208], [0.053, 3.925, -6.284], [-3.921, 1.96, -4.852], [-3.921, 5.881, -4.852], [-3.921, 9.802, -4.852], [0.0, 1.96, -4.852], [0.0, 5.881, -4.852], [1.96, 5.881, -3.465], [-1.96, 1.96, -3.465], [-1.96, 5.881, -3.465], [-1.96, 9.802, -3.465], [-5.881, 5.881, -3.465], [1.96, 7.841, -2.079], [-1.96, 3.921, -2.079], [-1.96, 7.841, -2.079], [-5.881, 3.921, -2.079], [1.96, 3.921, -2.079], [-3.921, 7.841, -0.693], [0.0, 0.0, -0.693], [0.0, 3.921, -0.693], [0.0, 7.841, -0.693], [-3.921, 3.921, -0.693], [-3.921, 9.802, 0.693], [0.0, 1.96, 0.693], [0.0, 5.881, 0.693], [-3.921, 1.96, 0.693], [-3.921, 5.881, 0.693], [-1.96, 5.881, 2.079], [-1.96, 9.802, 2.079], [-5.881, 5.881, 2.079], [1.96, 5.881, 2.079], [-1.96, 1.96, 2.079], [-1.96, 7.841, 3.465], [-5.881, 3.921, 3.465], [1.96, 3.921, 3.465], [1.96, 7.841, 3.465], [-1.96, 3.921, 3.465], [0.0, 3.921, 4.852], [0.0, 7.841, 4.852], [-3.921, 3.921, 4.852], [-3.921, 7.841, 4.852], [0.0, 0.0, 4.852], [-0.055, 5.869, 6.225], [-3.924, 1.968, 6.234], [-3.894, 5.882, 6.256], [-3.902, 9.804, 6.234], [0.021, 1.955, 6.279], [1.926, 5.863, 7.529], [-1.983, 1.987, 7.641], [-1.947, 9.803, 7.656], [-5.821, 5.839, 7.677], [-1.966, 5.896, 7.709], [1.846, 7.786, 8.898], [-5.835, 7.876, 8.954], [-1.886, 7.874, 9.104], [-2.017, 3.926, 9.119], [-5.744, 3.876, 9.121], [-0.063, 0.038, 10.143], [0.07, 3.869, 10.357], [-3.912, 7.954, 10.405], [0.079, 7.998, 10.566], [-3.854, 3.544, 10.74], [-0.886, 1.863, 11.414], [-0.124, 5.772, 11.754], [-4.249, 10.171, 11.783], [-4.791, 6.167, 11.792], [-3.209, 1.773, 12.072], [0.693, 3.183, 12.54], [-3.466, 8.232, 12.606], [-4.076, 4.124, 12.885], [-2.381, 6.114, 13.317], [1.486, 7.412, 13.325], [-6.64, 4.732, 13.376], [-1.436, 9.542, 13.651], [-1.672, 3.07, 13.939], [-0.037, 5.274, 14.115], [-5.475, 8.168, 14.159], [-3.964, 10.412, 14.115], [-5.998, 3.668, 15.632], [-2.223, 5.002, 15.674], [1.768, 6.346, 15.74], [-0.764, 0.773, 15.854], [-4.666, 5.938, 15.884], [-0.746, 7.336, 15.806], [-3.554, 9.386, 16.452], [-3.657, 2.838, 16.421], [0.253, 4.162, 16.464], [-2.837, 7.137, 17.367], [1.032, 8.432, 17.387], [-6.827, 5.814, 17.377], [-2.142, 4.878, 18.298], [1.803, 6.183, 18.313], [-6.044, 3.579, 18.303], [-1.09, 1.723, 18.928], [-4.988, 6.964, 18.903], [-1.081, 8.266, 18.95], [-3.579, 9.256, 19.068], [-3.587, 2.721, 19.035], [0.33, 4.035, 19.037], [-1.756, 3.777, 20.632], [2.166, 5.066, 20.636], [-1.748, 10.297, 20.65]]}, "structure_relaxed_in_r2scan": {"lattice_angstrom": [[3.921, 7.841, 0.0], [-7.841, 3.921, 0.0], [0.234, 4.542, 36.349]], "species": ["Sn", "Sn", "Sn", "Sn", "Sn", "Sn", "Ni", "Ni", "Ni", "Sn", "Sn", "Sn", "Ni", "Ni", "Sn", "Sn", "Sn", "Ni", "Ge", "Ge", "Ge", "Ge", "Ge", "Si", "Si", "Si", "Si", "Si", "Ge", "Ge", "Ge", "Ge", "Ge", "Si", "Si", "Si", "Si", "Si", "Ge", "Ge", "Ge", "Ge", "Ge", "Si", "Si", "Si", "Si", "Si", "Ge", "Ge", "Ge", "Ge", "Ge", "Si", "Si", "Si", "Si", "Si", "Ge", "Ge", "Ge", "Ge", "Ge", "Si", "Si", "Si", "Si", "Si", "Ge", "Ge", "Ge", "Ge", "Ge", "Si", "Si", "Si", "Si", "Si", "Ge", "Ge", "Ge", "Ge", "Ge", "Si", "Si", "Si", "Si", "Si", "Ge", "Ge", "Ge", "Ge", "Ge", "Si", "Si", "Si", "Si", "Si", "Ge", "Ge", "Ge", "Ge", "Ni", "Ni", "Ni", "Ni", "Sn", "Sn", "Sn", "Sn", "Sn", "Ni", "Sn", "Ni", "Ni", "Ni", "Ni", "Sn", "Sn", "Sn", "Sn", "Sn", "Sn", "Ni", "Ni", "Ni", "Sn", "Sn", "Sn", "Sn", "Sn", "Sn", "Ni", "Ni", "Ni", "Ni", "Ni", "Ni"], "cartesian_positions_angstrom": [[-0.544, 8.061, -15.508], [-0.569, 1.474, -15.489], [-4.484, 6.698, -15.459], [-3.457, 10.091, -15.023], [0.499, 4.903, -14.989], [-3.498, 3.594, -14.842], [-2.675, 7.854, -13.979], [1.235, 2.616, -13.975], [1.243, 9.182, -13.913], [-1.912, 5.613, -13.036], [-5.982, 4.23, -13.03], [1.982, 6.896, -13.037], [-3.458, 9.837, -12.539], [0.526, 4.71, -12.477], [-0.891, 8.911, -12.407], [-0.876, 2.514, -12.394], [-4.804, 7.607, -12.323], [-3.504, 3.641, -12.184], [-3.935, 5.477, -10.626], [0.109, 5.6, -10.459], [-3.875, 10.483, -10.353], [-3.879, 2.343, -10.236], [-0.062, 1.256, -10.189], [-1.961, 5.853, -9.189], [-5.85, 5.763, -9.082], [2.02, 5.961, -9.04], [-1.97, 9.939, -8.961], [-1.956, 1.887, -8.888], [-5.845, 7.817, -7.749], [-1.98, 7.836, -7.745], [-1.915, 3.951, -7.651], [1.888, 7.799, -7.514], [-5.865, 3.962, -7.502], [-0.084, 7.828, -6.228], [-3.87, 3.931, -6.218], [-3.917, 7.834, -6.29], [-0.024, 0.006, -6.199], [0.05, 3.924, -6.276], [-3.921, 1.96, -4.852], [-3.921, 5.881, -4.852], [-3.921, 9.802, -4.852], [0.0, 1.96, -4.852], [0.0, 5.881, -4.852], [1.96, 5.881, -3.465], [-1.96, 1.96, -3.465], [-1.96, 5.881, -3.465], [-1.96, 9.802, -3.465], [-5.881, 5.881, -3.465], [1.96, 7.841, -2.079], [-1.96, 3.921, -2.079], [-1.96, 7.841, -2.079], [-5.881, 3.921, -2.079], [1.96, 3.921, -2.079], [-3.921, 7.841, -0.693], [0.0, 0.0, -0.693], [0.0, 3.921, -0.693], [0.0, 7.841, -0.693], [-3.921, 3.921, -0.693], [-3.921, 9.802, 0.693], [0.0, 1.96, 0.693], [0.0, 5.881, 0.693], [-3.921, 1.96, 0.693], [-3.921, 5.881, 0.693], [-1.96, 5.881, 2.079], [-1.96, 9.802, 2.079], [-5.881, 5.881, 2.079], [1.96, 5.881, 2.079], [-1.96, 1.96, 2.079], [-1.96, 7.841, 3.465], [-5.881, 3.921, 3.465], [1.96, 3.921, 3.465], [1.96, 7.841, 3.465], [-1.96, 3.921, 3.465], [0.0, 3.921, 4.852], [0.0, 7.841, 4.852], [-3.921, 3.921, 4.852], [-3.921, 7.841, 4.852], [0.0, 0.0, 4.852], [-0.049, 5.868, 6.216], [-3.928, 1.972, 6.228], [-3.89, 5.882, 6.248], [-3.905, 9.809, 6.231], [0.019, 1.955, 6.273], [1.924, 5.867, 7.524], [-1.985, 1.995, 7.624], [-1.952, 9.815, 7.641], [-5.819, 5.842, 7.657], [-1.953, 5.899, 7.689], [1.824, 7.801, 8.881], [-5.832, 7.869, 8.937], [-1.88, 7.885, 9.076], [-2.011, 3.936, 9.107], [-5.745, 3.889, 9.116], [-0.081, 0.016, 10.132], [0.092, 3.886, 10.352], [-3.902, 7.937, 10.372], [0.068, 8.03, 10.547], [-3.836, 3.523, 10.7], [-0.876, 1.866, 11.408], [-0.01, 5.819, 11.711], [-4.36, 10.143, 11.773], [-4.812, 6.207, 11.819], [-3.196, 1.796, 12.069], [0.716, 3.15, 12.527], [-3.502, 8.227, 12.586], [-4.09, 4.134, 12.84], [-2.38, 6.115, 13.293], [1.486, 7.462, 13.372], [-6.649, 4.68, 13.356], [-1.441, 9.545, 13.616], [-1.651, 3.078, 13.927], [-0.054, 5.298, 14.075], [-5.498, 8.163, 14.181], [-3.969, 10.379, 14.121], [-6.031, 3.676, 15.652], [-2.212, 5.016, 15.684], [1.746, 6.376, 15.773], [-0.769, 0.797, 15.84], [-4.672, 5.944, 15.848], [-0.763, 7.363, 15.803], [-3.539, 9.384, 16.449], [-3.654, 2.825, 16.422], [0.244, 4.182, 16.475], [-2.85, 7.119, 17.378], [1.041, 8.416, 17.399], [-6.825, 5.802, 17.374], [-2.144, 4.859, 18.306], [1.822, 6.173, 18.333], [-6.038, 3.562, 18.307], [-1.081, 1.694, 18.949], [-4.982, 6.938, 18.918], [-1.071, 8.238, 18.984], [-3.555, 9.21, 19.082], [-3.582, 2.679, 19.033], [0.348, 3.992, 19.052], [-1.769, 3.779, 20.624], [2.163, 5.067, 20.642], [-1.761, 10.33, 20.676]]}}, {"contact_face": "(001)", "contact_strains_percent": [-3.3, -3.4], "area_angstrom2": 92.2, "formula": "Ge47Ni34Si52Sn40", "electron_barrier_eV": 0.76, "hole_barrier_eV": 0.27, "interface_energy_J_per_m2": 0.72, "rough_electron_barriers_at_the_semiconductors_upper_and_lower_faces_from_the_field_in_its_middle_eV": [0.82, 0.71], "depth_of_the_deepest_atom_whose_bonding_differs_from_the_bulks_angstrom": 4.2, "k_mesh": [4, 2, 1], "largest_force_eV_per_angstrom": 0.06, "relaxation_settled": true, "thickest_mixed_layer_angstrom": 0.8, "contact_atoms": 74, "contact_atoms_over_3.6_angstrom_from_the_semiconductors": 48, "structure_from_the_learned_potential": {"lattice_angstrom": [[7.841, 0.0, 0.0], [0.0, 11.762, 0.0], [1.942, -5.347, 36.634]], "species": ["Ni", "Ni", "Sn", "Sn", "Ni", "Ni", "Sn", "Sn", "Sn", "Sn", "Sn", "Sn", "Ni", "Ni", "Ni", "Ni", "Si", "Si", "Si", "Si", "Si", "Si", "Ni", "Ge", "Ge", "Ge", "Ge", "Ge", "Ge", "Si", "Si", "Si", "Si", "Si", "Si", "Ge", "Ge", "Ge", "Ge", "Ge", "Ge", "Si", "Si", "Si", "Si", "Si", "Si", "Ge", "Ge", "Ge", "Ge", "Ge", "Ge", "Si", "Si", "Si", "Si", "Si", "Si", "Ge", "Ge", "Ge", "Ge", "Ge", "Ge", "Si", "Si", "Si", "Si", "Si", "Si", "Ge", "Ge", "Ge", "Ge", "Ge", "Ge", "Si", "Si", "Si", "Si", "Si", "Si", "Ge", "Ge", "Ge", "Ge", "Ge", "Ge", "Si", "Si", "Si", "Si", "Si", "Si", "Ge", "Ge", "Ge", "Ge", "Ge", "Ge", "Si", "Si", "Si", "Si", "Si", "Si", "Ge", "Ge", "Ge", "Si", "Ge", "Ge", "Ni", "Si", "Si", "Si", "Ni", "Sn", "Ni", "Sn", "Sn", "Sn", "Ni", "Ni", "Sn", "Sn", "Sn", "Sn", "Ni", "Ni", "Ni", "Ni", "Sn", "Sn", "Sn", "Sn", "Sn", "Sn", "Sn", "Sn", "Ni", "Ni", "Ni", "Ni", "Ni", "Ni", "Ni", "Ni", "Sn", "Sn", "Sn", "Sn", "Sn", "Sn", "Sn", "Sn", "Ni", "Ni", "Ni", "Ni", "Sn", "Sn", "Sn", "Sn", "Sn", "Sn", "Sn", "Sn", "Ni", "Ni", "Ni", "Ni"], "cartesian_positions_angstrom": [[5.881, 9.925, -14.941], [1.959, 9.907, -14.934], [3.939, 8.286, -14.622], [7.822, 8.284, -14.622], [7.836, 4.024, -14.394], [3.927, 4.026, -14.39], [5.881, 2.295, -14.37], [1.961, 2.258, -14.4], [0.059, 11.302, -14.032], [3.858, 11.302, -14.032], [1.96, 5.623, -13.787], [5.882, 5.512, -13.674], [1.96, 8.001, -13.048], [5.88, 7.915, -13.035], [7.841, 1.82, -12.806], [3.919, 1.821, -12.805], [0.384, 4.004, -12.125], [3.539, 4.005, -12.121], [7.845, 7.813, -11.839], [3.916, 7.813, -11.839], [7.056, 11.7, -11.57], [4.703, 11.702, -11.57], [1.959, 2.566, -11.333], [0.013, 5.81, -10.491], [3.911, 5.812, -10.489], [7.73, 1.935, -10.42], [4.035, 1.937, -10.418], [7.804, 9.74, -10.396], [3.957, 9.741, -10.396], [5.882, 5.841, -9.101], [1.961, 1.956, -9.076], [1.961, 5.848, -9.073], [1.96, 9.835, -9.066], [5.884, 2.08, -8.954], [5.88, 9.756, -8.956], [1.961, 7.836, -7.687], [1.96, 11.766, -7.65], [1.962, 3.913, -7.652], [5.881, 7.779, -7.63], [5.882, 0.019, -7.638], [5.883, 4.001, -7.572], [3.92, 0.009, -6.248], [3.9, 3.925, -6.231], [3.909, 7.83, -6.258], [0.0, 0.009, -6.248], [0.023, 3.926, -6.23], [0.011, 7.83, -6.258], [3.921, 1.96, -4.852], [3.921, 5.881, -4.852], [3.921, 9.802, -4.852], [0.0, 1.96, -4.852], [0.0, 5.881, -4.852], [0.0, 9.802, -4.852], [5.881, 9.802, -3.465], [5.881, 1.96, -3.465], [5.881, 5.881, -3.465], [1.96, 9.802, -3.465], [1.96, 1.96, -3.465], [1.96, 5.881, -3.465], [5.881, 0.0, -2.079], [5.881, 3.921, -2.079], [5.881, 7.841, -2.079], [1.96, 0.0, -2.079], [1.96, 3.921, -2.079], [1.96, 7.841, -2.079], [0.0, 7.841, -0.693], [0.0, 0.0, -0.693], [0.0, 3.921, -0.693], [3.921, 7.841, -0.693], [3.921, 0.0, -0.693], [3.921, 3.921, -0.693], [0.0, 9.802, 0.693], [0.0, 1.96, 0.693], [0.0, 5.881, 0.693], [3.921, 9.802, 0.693], [3.921, 1.96, 0.693], [3.921, 5.881, 0.693], [1.96, 5.881, 2.079], [1.96, 9.802, 2.079], [1.96, 1.96, 2.079], [5.881, 5.881, 2.079], [5.881, 9.802, 2.079], [5.881, 1.96, 2.079], [1.96, 7.841, 3.465], [1.96, 0.0, 3.465], [1.96, 3.921, 3.465], [5.881, 7.841, 3.465], [5.881, 0.0, 3.465], [5.881, 3.921, 3.465], [3.921, 3.921, 4.852], [3.921, 7.841, 4.852], [3.921, 0.0, 4.852], [7.841, 3.921, 4.852], [7.841, 7.841, 4.852], [7.841, 0.0, 4.852], [3.896, 5.905, 6.245], [3.935, 9.76, 6.262], [3.923, 1.966, 6.192], [7.852, 5.885, 6.224], [7.835, 9.846, 6.293], [7.839, 1.914, 6.26], [2.001, 1.842, 7.594], [5.886, 6.073, 7.593], [1.938, 5.894, 7.66], [5.845, 1.938, 7.636], [1.975, 9.743, 7.686], [5.867, 9.892, 7.738], [5.853, 4.066, 8.808], [1.943, 3.826, 8.874], [2.628, 11.69, 8.95], [5.135, 0.041, 8.986], [1.635, 7.814, 9.127], [6.198, 7.928, 9.15], [5.833, 2.063, 10.016], [3.908, 7.932, 10.102], [7.803, 3.589, 10.221], [3.904, 3.577, 10.237], [1.957, 7.668, 11.491], [1.947, 0.304, 11.524], [5.838, 7.684, 11.504], [7.812, 5.968, 11.558], [5.855, 0.086, 11.6], [3.913, 5.809, 11.666], [7.772, 1.931, 11.755], [3.943, 1.957, 11.806], [7.831, 9.252, 12.145], [3.868, 9.378, 12.282], [1.917, 3.326, 12.489], [5.882, 3.371, 12.539], [0.003, 11.528, 13.191], [3.878, 11.605, 13.256], [1.93, 5.667, 13.274], [5.872, 5.693, 13.294], [5.87, 7.988, 14.179], [1.924, 7.963, 14.189], [7.821, 1.984, 14.415], [3.9, 2.027, 14.431], [5.869, 11.147, 14.888], [7.824, 5.279, 14.882], [1.93, 11.144, 14.887], [3.898, 5.284, 14.896], [5.864, 3.586, 15.156], [7.823, 9.456, 14.966], [1.937, 3.583, 15.126], [3.897, 9.451, 14.971], [5.859, 9.157, 16.699], [7.823, 3.21, 16.755], [1.942, 9.157, 16.701], [3.899, 3.211, 16.768], [5.862, 1.501, 16.967], [7.82, 7.461, 16.815], [1.94, 1.498, 16.965], [3.901, 7.466, 16.82], [5.862, 4.774, 17.488], [7.821, 10.59, 17.556], [1.939, 4.772, 17.48], [3.901, 10.59, 17.562], [5.869, 7.072, 18.438], [7.821, 1.07, 18.58], [1.932, 7.07, 18.438], [3.902, 1.066, 18.59], [5.866, 9.287, 19.561], [7.823, 3.398, 19.386], [1.938, 9.286, 19.559], [3.9, 3.39, 19.396], [5.872, 0.653, 20.224], [7.822, 6.664, 20.088], [1.932, 0.653, 20.222], [3.901, 6.647, 20.032], [5.864, 4.948, 20.094], [7.823, 10.731, 20.444], [1.94, 4.948, 20.091], [3.902, 10.734, 20.451]]}, "structure_relaxed_in_r2scan": {"lattice_angstrom": [[7.841, 0.0, 0.0], [0.0, 11.762, 0.0], [1.939, -5.362, 36.635]], "species": ["Ni", "Ni", "Sn", "Sn", "Ni", "Ni", "Sn", "Sn", "Sn", "Sn", "Sn", "Sn", "Ni", "Ni", "Ni", "Ni", "Si", "Si", "Si", "Si", "Si", "Si", "Ni", "Ge", "Ge", "Ge", "Ge", "Ge", "Ge", "Si", "Si", "Si", "Si", "Si", "Si", "Ge", "Ge", "Ge", "Ge", "Ge", "Ge", "Si", "Si", "Si", "Si", "Si", "Si", "Ge", "Ge", "Ge", "Ge", "Ge", "Ge", "Si", "Si", "Si", "Si", "Si", "Si", "Ge", "Ge", "Ge", "Ge", "Ge", "Ge", "Si", "Si", "Si", "Si", "Si", "Si", "Ge", "Ge", "Ge", "Ge", "Ge", "Ge", "Si", "Si", "Si", "Si", "Si", "Si", "Ge", "Ge", "Ge", "Ge", "Ge", "Ge", "Si", "Si", "Si", "Si", "Si", "Si", "Ge", "Ge", "Ge", "Ge", "Ge", "Ge", "Si", "Si", "Si", "Si", "Si", "Si", "Ge", "Ge", "Ge", "Si", "Ge", "Ge", "Ni", "Si", "Si", "Si", "Ni", "Sn", "Ni", "Sn", "Sn", "Sn", "Ni", "Ni", "Sn", "Sn", "Sn", "Sn", "Ni", "Ni", "Ni", "Ni", "Sn", "Sn", "Sn", "Sn", "Sn", "Sn", "Sn", "Sn", "Ni", "Ni", "Ni", "Ni", "Ni", "Ni", "Ni", "Ni", "Sn", "Sn", "Sn", "Sn", "Sn", "Sn", "Sn", "Sn", "Ni", "Ni", "Ni", "Ni", "Sn", "Sn", "Sn", "Sn", "Sn", "Sn", "Sn", "Sn", "Ni", "Ni", "Ni", "Ni"], "cartesian_positions_angstrom": [[5.881, 9.921, -14.916], [1.961, 9.893, -14.907], [3.946, 8.288, -14.606], [7.817, 8.287, -14.606], [7.84, 4.038, -14.404], [3.923, 4.038, -14.4], [5.882, 2.332, -14.364], [1.96, 2.268, -14.429], [0.077, 11.265, -13.993], [3.844, 11.264, -13.994], [1.961, 5.638, -13.756], [5.882, 5.51, -13.634], [1.961, 8.047, -13.031], [5.882, 7.949, -13.012], [7.845, 1.846, -12.818], [3.918, 1.843, -12.818], [0.416, 4.027, -12.113], [3.506, 4.025, -12.112], [7.85, 7.783, -11.82], [3.914, 7.783, -11.82], [7.056, 11.717, -11.553], [4.706, 11.718, -11.554], [1.961, 2.533, -11.319], [0.011, 5.801, -10.472], [3.909, 5.801, -10.472], [7.741, 1.935, -10.41], [4.022, 1.936, -10.409], [7.818, 9.74, -10.419], [3.944, 9.74, -10.42], [5.881, 5.839, -9.087], [1.96, 1.95, -9.055], [1.96, 5.843, -9.059], [1.96, 9.824, -9.06], [5.882, 2.076, -8.944], [5.881, 9.754, -8.979], [1.96, 7.829, -7.681], [1.96, 11.76, -7.65], [1.96, 3.908, -7.646], [5.88, 7.785, -7.634], [5.881, 0.012, -7.65], [5.881, 3.996, -7.565], [3.921, 0.005, -6.249], [3.9, 3.923, -6.228], [3.91, 7.833, -6.256], [-0.001, 0.005, -6.25], [0.021, 3.924, -6.228], [0.01, 7.833, -6.256], [3.921, 1.96, -4.852], [3.921, 5.881, -4.852], [3.921, 9.802, -4.852], [0.0, 1.96, -4.852], [0.0, 5.881, -4.852], [0.0, 9.802, -4.852], [5.881, 9.802, -3.465], [5.881, 1.96, -3.465], [5.881, 5.881, -3.465], [1.96, 9.802, -3.465], [1.96, 1.96, -3.465], [1.96, 5.881, -3.465], [5.881, 0.0, -2.079], [5.881, 3.921, -2.079], [5.881, 7.841, -2.079], [1.96, 0.0, -2.079], [1.96, 3.921, -2.079], [1.96, 7.841, -2.079], [0.0, 7.841, -0.693], [0.0, 0.0, -0.693], [0.0, 3.921, -0.693], [3.921, 7.841, -0.693], [3.921, 0.0, -0.693], [3.921, 3.921, -0.693], [0.0, 9.802, 0.693], [0.0, 1.96, 0.693], [0.0, 5.881, 0.693], [3.921, 9.802, 0.693], [3.921, 1.96, 0.693], [3.921, 5.881, 0.693], [1.96, 5.881, 2.079], [1.96, 9.802, 2.079], [1.96, 1.96, 2.079], [5.881, 5.881, 2.079], [5.881, 9.802, 2.079], [5.881, 1.96, 2.079], [1.96, 7.841, 3.465], [1.96, 0.0, 3.465], [1.96, 3.921, 3.465], [5.881, 7.841, 3.465], [5.881, 0.0, 3.465], [5.881, 3.921, 3.465], [3.921, 3.921, 4.852], [3.921, 7.841, 4.852], [3.921, 0.0, 4.852], [7.841, 3.921, 4.852], [7.841, 7.841, 4.852], [7.841, 0.0, 4.852], [3.892, 5.904, 6.245], [3.927, 9.764, 6.27], [3.928, 1.965, 6.189], [7.854, 5.883, 6.219], [7.832, 9.844, 6.292], [7.839, 1.914, 6.255], [2.005, 1.841, 7.579], [5.889, 6.073, 7.588], [1.935, 5.895, 7.66], [5.85, 1.922, 7.618], [1.966, 9.741, 7.694], [5.865, 9.882, 7.739], [5.865, 4.066, 8.802], [1.951, 3.826, 8.869], [2.622, 11.691, 8.952], [5.122, 0.031, 8.989], [1.595, 7.804, 9.136], [6.232, 7.918, 9.159], [5.804, 2.063, 9.97], [3.904, 7.966, 10.123], [7.813, 3.591, 10.219], [3.908, 3.574, 10.246], [1.972, 7.675, 11.487], [1.95, 0.317, 11.523], [5.83, 7.685, 11.49], [7.813, 6.003, 11.52], [5.846, 0.112, 11.603], [3.913, 5.808, 11.656], [7.778, 1.949, 11.755], [3.937, 1.967, 11.808], [7.835, 9.267, 12.1], [3.874, 9.386, 12.303], [1.923, 3.351, 12.49], [5.879, 3.377, 12.56], [-0.002, 11.552, 13.182], [3.881, 11.629, 13.262], [1.928, 5.692, 13.3], [5.879, 5.712, 13.305], [5.872, 8.028, 14.175], [1.922, 8.001, 14.198], [7.826, 2.012, 14.414], [3.9, 2.059, 14.426], [5.871, 11.162, 14.891], [7.822, 5.294, 14.892], [1.929, 11.152, 14.889], [3.902, 5.295, 14.909], [5.868, 3.624, 15.167], [7.82, 9.495, 14.972], [1.933, 3.614, 15.118], [3.898, 9.491, 14.997], [5.866, 9.135, 16.718], [7.828, 3.17, 16.773], [1.932, 9.131, 16.725], [3.892, 3.174, 16.783], [5.861, 1.489, 16.946], [7.816, 7.446, 16.815], [1.94, 1.481, 16.953], [3.903, 7.467, 16.813], [5.867, 4.763, 17.501], [7.824, 10.584, 17.571], [1.934, 4.76, 17.49], [3.896, 10.579, 17.579], [5.87, 7.07, 18.442], [7.819, 1.079, 18.592], [1.929, 7.065, 18.436], [3.903, 1.07, 18.605], [5.876, 9.304, 19.551], [7.823, 3.425, 19.387], [1.924, 9.3, 19.548], [3.898, 3.418, 19.394], [5.87, 0.661, 20.255], [7.822, 6.68, 20.127], [1.931, 0.661, 20.253], [3.9, 6.671, 20.057], [5.86, 4.983, 20.123], [7.822, 10.758, 20.431], [1.94, 4.987, 20.126], [3.9, 10.749, 20.445]]}}], "notes_on_the_results": {"notes": ["the search could add or remove atoms at the chemical potentials given, as if from a reservoir, and the interface energy includes what that gained; had the two crystals been their only source, with pure elements left over, the same cells would give 0.83 J/m², or less if those elements reacted in turn"]}, "run_times": ["structure search with the learned potential PET-MAD, 6 runs (138 to 173 atoms): 621 to 1,313 s each on 16 vCPUs (AMD EPYC, Intel Xeon).", "r²SCAN relaxation in our DFT code, 3 runs (138 to 173 atoms): 185 to 363 s each on 16 vCPUs (AMD EPYC).", "r²SCAN single point in our DFT code (159 atoms): 622 s on 16 vCPUs (AMD EPYC).", "r²SCAN single point in our DFT code, 2 runs (138 to 173 atoms): 170 to 184 s each on 16 vCPUs (AMD EPYC)."]}